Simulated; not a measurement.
{"formula": "Zn2TeSe", "space_group": "I-42d", "property": "point defect", "of": {"defect": "Li on Zn's site"}, "method": {"name": "r²SCAN+rVV10 supercell at one k-point, searched from several starting structures in PBEsol, corrected for its size, and set against HSE06's band edges", "program": "VASP 6.6.1, with our DFT code for the band edges and the permittivity, and pydefect 0.10.1 for the correction", "known_error": "Twenty-four acceptors' levels were 0.26 eV from measured ones on average, and mostly too deep; formation energies were 0.5 eV off for Schottky and Frenkel pairs, nearly all in halides, and a like calculation of neutral oxygen vacancies was 0.8 eV off."}, "notes": ["Charges from +1 to −1 were calculated, in a supercell of 48 atoms whose images lie 11.0 Å apart. There, at one mean-value k-point, away from Γ, VASP relaxed seven defect structures with PBEsol, and then, with r²SCAN+rVV10, the best at each charge that the defect held. A relaxation stops, often at its first step in the second functional, once it is predicted to gain under 4 meV more in the first or 8 meV in the second, and that gain is counted. One that runs out of steps may have up to 50 meV left. The size correction (after Kumagai and Oba) uses a static permittivity of 10.0.", "Only the nearest neighbours are listed, so longer bonds may be left out.", "The remaining notes are on the crystal's structure and ground state.", "The gap in r²SCAN+rVV10 is typically 20 to 30% too narrow, by our tests.", "With spin–orbit coupling a gap in r²SCAN+rVV10 is usually too narrow, so it needn't be nearer the real one than the gap without."], "values": {"host_band_gap_eV": 2.28, "stable_charges": [0, -1], "transition_levels": [{"charges": "0/-1", "above_valence_band_eV": 0.06, "below_conduction_band_eV": 2.23, "kind": "shallow acceptor"}], "formation_energy_with_fermi_level_at_valence_band_top_eV": {"0": 1.1, "-1": 1.15}, "formation_energy_with_fermi_level_in_mid_gap_eV": 0.01, "growth_for_these_energies": {"favours_the_defect": "most", "chemical_potentials_from_elements_at_0_K_eV": {"Li": -1.84, "Zn": -1.07}, "in_equilibrium_with": ["the phases into which the crystal would decompose, in its place", "elemental Te", "solid ZnSe from the Materials Project", "solid ZnTe from the Materials Project", "solid Li₂Se from the Materials Project"]}}, "structure": {"cell": {"a": 5.861, "c": 11.712}, "sites": [["Zn", "8d", 0.274, 0.25, 0.125], ["Te", "4a", 0, 0, 0], ["Se", "4b", 0, 0, 0.5]], "relaxed_in": "r²SCAN+rVV10", "starting_structure": "a calculated one from the Alexandria database"}, "ground_state": {"method": "r²SCAN+rVV10", "program": "our DFT code", "energy_above_hull_meV_per_atom": 14, "magnetic_order": "none"}, "notes_on_the_results": {"notes": ["Aligned by the mean electrostatic potential, HSE06's valence-band top lies 0.28 eV below r²SCAN+rVV10's, and its conduction-band bottom 0.24 eV above r²SCAN+rVV10's, whose gap is 1.77 eV with the supercell's settings. These values leave out spin–orbit coupling, which narrows the ground state's gap by 0.19 eV. Unless it is said below, a deep level stays put while those edges move, so its depth changes by that edge's shift.", "The level (0/−1) is shallow: no deeper state of its hole was found by a search that began in PBEsol, and a hydrogen-like model with a calculated band mass of 0.4 free-electron masses binds it by roughly 0.055 eV.", "At a charge of −1, it has 2 Se at 2.46 Å and 2 Te at 2.66 Å, where Zn had 2 Se at 2.46 Å and 2 Te at 2.62 Å.", "These energies put the crystal 14 meV per atom above its competing phases of other formulas, which is within the functional's error, so it is taken as level with them, which narrows the chemical potentials' range or fixes them.", "With the Fermi level less than 1.13 eV below the conduction-band bottom its energy is below zero, so it would form until it had pushed the Fermi level back.", "The remaining notes are on the crystal's structure and ground state.", "An estimate puts this formula's other structure higher. It rests on a stored DFT result in our DFT code's r²SCAN, shifted by a fit to the scale of our DFT code's r²SCAN+rVV10. Only the shift depends on a structure that a learned potential relaxed."]}, "run_times": {"this_property": ["Our DFT code, r²SCAN single point, 2 runs (8 atoms): 8 s (75 k-points) and 12 s (200 k-points) on 4 vCPUs (AMD EPYC).", "Our DFT code, r²SCAN single point with band energies, 3 runs (8 atoms): from 9 s (75 k-points, bands at 13 k-points) to 35 s (75 k-points, bands at 49 k-points) on 4 vCPUs, summing to 61 s.", "Our DFT code, HSE06 single point with band energies (8 atoms, 75 k-points, bands at 1 k-point): 37 s on 16 vCPUs (AMD EPYC).", "Our DFT code, r²SCAN DFPT Γ-point phonons, permittivity and Born charges with their ground state (8 atoms, 75 k-points, 7×7×7 k-mesh for the density and further k-points of its own for the field's response): 44 s on 16 vCPUs (AMD EPYC).", "pydefect, finite-size charge corrections, 6 runs: 2 s each on 4 vCPUs, summing to 12 s.", "Its runs, timed or not, include those on the perfect crystal, and any on an element, but not those behind its hull of competing phases."]}}